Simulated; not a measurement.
{"series": "CH3N(CH3)CH2CN(CH3)CH3* → CH3N(CH2)CH2CN(CH3)CH3* + H*, on the clean faces of conductors", "what_changes": "the face", "about": "These values are gathered from the members' own records, and the series may have further members that aren't given here. A pair of members is compared in the methods that have both. The methods disagree on it if two put it in opposite orders, each by more than any stated margin, and it's otherwise too close to tell if one is within that margin. Signs are counted likewise. A percentage is null where the mean size is within the margin. Agreement between methods doesn't show that they're right.", "quantities": [{"quantity": "the reaction's energy, in eV", "methods_and_checks": ["Plane-wave PAW DFT. rev-vdW-DF2 made the structures and vibrations, from starts that learned potentials proposed, and r²SCAN+rVV10, optB88-vdW and RPBE are single points on those structures. optB88-vdW is close kin to rev-vdW-DF2, so their agreement shows little, and RPBE has no dispersion, so it binds large fragments too weakly. A star marks what is adsorbed. Each fragment is alone in its cell on a clean face, where a film that grows is crowded and rough. Energies are electronic, with no zero-point energy unless they say so. Against 9 binding energies of H, O and small molecules on Ru, Rh and Ir, derived from measurements, the mean absolute error was 0.33 eV (29% of the mean size) in rev-vdW-DF2, 0.49 (43%) in r²SCAN+rVV10, 0.33 (29%) in optB88-vdW and 0.29 (25%) in RPBE. In rev-vdW-DF2, all of them were too strong. RPBE's error is mostly that of NH₃ and two alkanes, which it binds too weakly or not at all. In rev-vdW-DF2, 7 differences between them of over 0.2 eV (0.61 on average) were 25% off, and 100% had the right sign. So rev-vdW-DF2 missed our pass mark (0.2 eV and 25%, with differences under 50% off and 85% right in sign). Trends between faces are barely tested. No measured case had a halogen, a precursor or a large ligand, or was on Mo or a compound."], "members": [{"member": "Co(0001)", "rev-vdW-DF2": -0.1, "r²SCAN+rVV10": -0.13, "optB88-vdW": 0.06, "RPBE": 0.22}, {"member": "Ni(111)", "rev-vdW-DF2": -0.13, "r²SCAN+rVV10": -0.05, "optB88-vdW": -0.04, "RPBE": 0.09}], "agreement": {"margin": 0.05, "all methods but RPBE": {"on_each_member's_sign": {"agree": 0, "disagree": 1, "too_close_to_tell": 1}, "on_each_pair's_order": {"agree": 0, "disagree": 1}}, "all methods": {"on_each_member's_sign": {"agree": 0, "disagree": 2}, "on_each_pair's_order": {"agree": 0, "disagree": 1}}, "r²SCAN+rVV10 against rev-vdW-DF2": {"on_each_member's_sign": {"agree": 1, "disagree": 0, "too_close_to_tell": 1}, "on_each_pair's_order": {"agree": 0, "disagree": 0, "too_close_to_tell": 1}, "mean_difference": 0.025, "mean_absolute_difference_as_percent_of_the_mean_size": 47.8, "mean_absolute_difference_in_changes_between_members_as_percent_of_their_mean_size": null}, "optB88-vdW against rev-vdW-DF2": {"on_each_member's_sign": {"agree": 0, "disagree": 1, "too_close_to_tell": 1}, "on_each_pair's_order": {"agree": 0, "disagree": 0, "too_close_to_tell": 1}, "mean_difference": 0.125, "mean_absolute_difference_as_percent_of_the_mean_size": 108.7, "mean_absolute_difference_in_changes_between_members_as_percent_of_their_mean_size": null}, "RPBE against rev-vdW-DF2": {"on_each_member's_sign": {"agree": 0, "disagree": 2}, "on_each_pair's_order": {"agree": 0, "disagree": 0, "too_close_to_tell": 1}, "mean_difference": 0.27, "mean_absolute_difference_as_percent_of_the_mean_size": 234.8, "mean_absolute_difference_in_changes_between_members_as_percent_of_their_mean_size": null}}}, {"quantity": "the barrier, as the rise from the reactants to the highest of them, the top and the products, in eV", "methods_and_checks": ["Plane-wave PAW DFT. rev-vdW-DF2 made the structures and vibrations, from starts that learned potentials proposed, and r²SCAN+rVV10, optB88-vdW and RPBE are single points on those structures. optB88-vdW is close kin to rev-vdW-DF2, so their agreement shows little, and RPBE has no dispersion, so it binds large fragments too weakly. A star marks what is adsorbed. Each fragment is alone in its cell on a clean face, where a film that grows is crowded and rough. Energies are electronic, with no zero-point energy unless they say so. Against 15 barriers of small molecules on Ru, Rh, Ir and NiAl, derived from measurements (three are those of functionals that match molecular beams, one of them RPBE), the mean absolute error was 0.41 eV (46% of the mean size) in rev-vdW-DF2, 0.50 (55%) in r²SCAN+rVV10, 0.35 (39%) in optB88-vdW and 0.16 (18%) in RPBE. On average rev-vdW-DF2 put the 7 from the gas 0.56 eV (77%) too low, the 5 splittings on the surface 0.29 eV (31%) too low and the 3 recombinations 0.28 eV (22%) too high. In rev-vdW-DF2, 29 differences between them of over 0.2 eV (0.87 on average) were 58% off, and 86% had the right sign. So rev-vdW-DF2 missed our pass mark (0.2 eV and 25%, with differences under 50% off and 85% right in sign). RPBE met it. Trends between faces are barely tested. No measured case had a halogen, a precursor or a large ligand, or was on Mo or a silicide."], "members": [{"member": "Co(0001)", "rev-vdW-DF2": 0.73, "r²SCAN+rVV10": 0.87, "optB88-vdW": 0.85, "RPBE": 0.97}, {"member": "Ni(111)", "rev-vdW-DF2": 0.75, "r²SCAN+rVV10": 0.81, "optB88-vdW": 0.86, "RPBE": 0.94}], "agreement": {"margin": 0.05, "all methods but RPBE": {"on_each_member's_sign": {"agree": 2, "disagree": 0}, "on_each_pair's_order": {"agree": 0, "disagree": 0, "too_close_to_tell": 1}}, "all methods": {"on_each_member's_sign": {"agree": 2, "disagree": 0}, "on_each_pair's_order": {"agree": 0, "disagree": 0, "too_close_to_tell": 1}}, "r²SCAN+rVV10 against rev-vdW-DF2": {"on_each_member's_sign": {"agree": 2, "disagree": 0}, "on_each_pair's_order": {"agree": 0, "disagree": 0, "too_close_to_tell": 1}, "mean_difference": 0.1, "mean_absolute_difference_as_percent_of_the_mean_size": 13.5, "mean_absolute_difference_in_changes_between_members_as_percent_of_their_mean_size": null}, "optB88-vdW against rev-vdW-DF2": {"on_each_member's_sign": {"agree": 2, "disagree": 0}, "on_each_pair's_order": {"agree": 0, "disagree": 0, "too_close_to_tell": 1}, "mean_difference": 0.115, "mean_absolute_difference_as_percent_of_the_mean_size": 15.5, "mean_absolute_difference_in_changes_between_members_as_percent_of_their_mean_size": null}, "RPBE against rev-vdW-DF2": {"on_each_member's_sign": {"agree": 2, "disagree": 0}, "on_each_pair's_order": {"agree": 0, "disagree": 0, "too_close_to_tell": 1}, "mean_difference": 0.215, "mean_absolute_difference_as_percent_of_the_mean_size": 29.1, "mean_absolute_difference_in_changes_between_members_as_percent_of_their_mean_size": null}}}]}